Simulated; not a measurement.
{"formula": "C10H24BrN2NaO5", "space_group": "C2", "property": "infrared spectrum", "method": {"name": "r²SCAN+rVV10, from the harmonic vibrations at Γ and the Born charges, with the response to a field in r²SCAN", "program": "dft", "known_error": "In our tests of r²SCAN on 200 measured infrared and Raman lines of 41 crystals, half of the frequencies were within 1.6% and nine in ten within 7%, soft ones worst, but no intensity was compared with a measurement."}, "notes": ["By symmetry, the optical modes are 62A + 64B, seen in both Raman and infrared spectra.", "Only a few kinds of bond are examined in naming a mode's motion, so it may also stretch others.", "The lines are at their harmonic, transverse frequencies. Stability away from Γ wasn't calculated. Intensities are areas, averaged over directions and for a mole of the formula as it's written. A relative one has the largest as 100. Brackets give the direction of the field that is absorbed. Only the main shares of the kinetic energy are given.", "Harmonic stretches of bonds to H lie several per cent above the real ones.", "The remaining notes are on the crystal's structure and ground state.", "The gap in r²SCAN+rVV10 is typically 20 to 30% too narrow, by our tests."], "caution": "Some of these results are doubtful; see the notes after them.", "structure": {"cell": {"a": 8.939, "b": 6.441, "c": 12.957, "beta": 104.75}, "sites": [["Na", "2a", 0, 0.0001, 0], ["C", "4c", 0.0826, 0.5277, 0.3559], ["C", "4c", 0.0776, 0.7439, 0.7795], ["C", "4c", 0.115, 0.3606, 0.7835], ["C", "4c", 0.1886, 0.5663, 0.6459], ["C", "4c", 0.226, 0.7986, 0.8641], ["O", "2a", 0, 0.6392, 0], ["O", "4c", 0.1549, 0.1922, 0.1282], ["O", "4c", 0.2119, 0.9559, 0.9181], ["N", "4c", 0.0776, 0.5498, 0.7147], ["H", "4c", -0.0138, 0.7247, 0.8205], ["H", "4c", 0.0339, 0.3483, 0.833], ["H", "4c", 0.0477, 0.871, 0.7219], ["H", "4c", 0.092, 0.5506, 0.0206], ["H", "4c", 0.1025, 0.2277, 0.73], ["H", "4c", 0.0858, 0.3892, 0.4048], ["H", "4c", 0.1092, 0.6662, 0.4054], ["H", "4c", 0.1627, 0.5126, 0.3056], ["H", "4c", 0.1776, 0.4252, 0.5982], ["H", "4c", 0.1572, 0.7022, 0.5948], ["H", "4c", 0.2325, 0.3742, 0.8324], ["H", "4c", 0.1957, 0.0818, 0.3022], ["Br", "2b", 0, 0.046, 0.5]], "relaxed_in": "r²SCAN+rVV10", "starting_structure": "a measured one from the Crystallography Open Database"}, "values": {"infrared_active_lines": 126, "strongest_line_cm-1": 3459, "its_intensity_km_per_mol": 1931, "total_intensity_km_per_mol": 8234, "highest_polar_longitudinal_frequency_cm-1": 3475, "lines": [{"frequency_cm-1": 44, "symmetry": "A (∥ b)", "relative_intensity": 0, "raman_active": true, "kinetic_energy": "C 49%, O 16%", "motion": "shifts C₅H₁₁O₂N groups"}, {"frequency_cm-1": 44, "symmetry": "B (⊥ b)", "relative_intensity": 0, "raman_active": true, "kinetic_energy": "Br 53%, O 25%"}, {"frequency_cm-1": 52, "symmetry": "B (⊥ b)", "relative_intensity": 0, "raman_active": true, "kinetic_energy": "C 47%, O 32%", "motion": "shifts C₅H₁₁O₂N groups"}, {"frequency_cm-1": 62, "symmetry": "A (∥ b)", "relative_intensity": 0, "raman_active": true, "kinetic_energy": "O 34%, Br 29%, C 24%"}, {"frequency_cm-1": 73, "symmetry": "B (⊥ b)", "relative_intensity": 0, "raman_active": true, "kinetic_energy": "Br 38%, C 25%, O 18%"}, {"frequency_cm-1": 78, "symmetry": "B (⊥ b)", "relative_intensity": 0, "raman_active": true, "kinetic_energy": "Br 42%, O 24%, C 20%"}, {"frequency_cm-1": 81, "symmetry": "A (∥ b)", "relative_intensity": 0, "raman_active": true, "kinetic_energy": "C 56%, H 23%", "motion": "turns C₅H₁₁O₂N groups"}, {"frequency_cm-1": 90, "symmetry": "B (⊥ b)", "relative_intensity": 2, "raman_active": true, "kinetic_energy": "C 39%, O 29%", "motion": "turns C₅H₁₁O₂N groups"}, {"frequency_cm-1": 100, "symmetry": "B (⊥ b)", "relative_intensity": 0, "raman_active": true, "kinetic_energy": "C 44%, O 22%, H 21%"}, {"frequency_cm-1": 102, "symmetry": "A (∥ b)", "relative_intensity": 0, "raman_active": true, "kinetic_energy": "C 43%, O 34%", "motion": "shifts C₅H₁₁O₂N groups"}, {"frequency_cm-1": 109, "symmetry": "A (∥ b)", "relative_intensity": 2, "raman_active": true, "kinetic_energy": "C 37%, O 29%, Br 16%"}, {"frequency_cm-1": 116, "symmetry": "B (⊥ b)", "relative_intensity": 0, "raman_active": true, "kinetic_energy": "O 52%, C 27%, H 15%", "motion": "bends C₅H₁₁O₂N groups"}, {"frequency_cm-1": 119, "symmetry": "A (∥ b)", "relative_intensity": 1, "raman_active": true, "kinetic_energy": "C 42%, Br 19%, H 18%", "motion": "turns C₅H₁₁O₂N groups"}, {"frequency_cm-1": 149, "symmetry": "A (∥ b)", "relative_intensity": 0, "raman_active": true, "kinetic_energy": "O 57%, C 22%", "motion": "bends C₅H₁₁O₂N groups"}, {"frequency_cm-1": 162, "symmetry": "B (⊥ b)", "relative_intensity": 0, "raman_active": true, "kinetic_energy": "O 62%, C 20%"}, {"frequency_cm-1": 168, "symmetry": "A (∥ b)", "relative_intensity": 0, "raman_active": true, "kinetic_energy": "O 33%, Na 30%, C 22%"}, {"frequency_cm-1": 182, "symmetry": "B (⊥ b)", "relative_intensity": 1, "raman_active": true, "kinetic_energy": "Na 68%"}, {"frequency_cm-1": 187, "symmetry": "B (⊥ b)", "relative_intensity": 0, "raman_active": true, "kinetic_energy": "O 65%", "motion": "shifts H₂O groups"}, {"frequency_cm-1": 204, "symmetry": "B (⊥ b)", "relative_intensity": 8, "raman_active": true, "kinetic_energy": "O 37%, C 30%, H 18%"}, {"frequency_cm-1": 221, "symmetry": "A (∥ b)", "relative_intensity": 2, "raman_active": true, "kinetic_energy": "O 54%, C 25%, H 16%", "motion": "bends C₅H₁₁O₂N groups"}, {"frequency_cm-1": 236, "symmetry": "B (⊥ b)", "relative_intensity": 0, "raman_active": true, "kinetic_energy": "O 44%, C 37%, H 15%", "motion": "bends C₅H₁₁O₂N groups"}, {"frequency_cm-1": 240, "symmetry": "A (∥ b)", "relative_intensity": 0, "raman_active": true, "kinetic_energy": "C 41%, O 39%, H 17%", "motion": "bends C₅H₁₁O₂N groups"}, {"frequency_cm-1": 259, "symmetry": "B (⊥ b)", "relative_intensity": 2, "raman_active": true, "kinetic_energy": "H 43%, Na 30%, O 18%", "motion": "bends C₅H₁₁O₂N groups"}, {"frequency_cm-1": 269, "symmetry": "A (∥ b)", "relative_intensity": 0, "raman_active": true, "kinetic_energy": "H 87%", "motion": "bends C₅H₁₁O₂N groups"}, {"frequency_cm-1": 283, "symmetry": "B (⊥ b)", "relative_intensity": 3, "raman_active": true, "kinetic_energy": "H 59%, Na 20%", "motion": "bends C₅H₁₁O₂N groups"}, {"frequency_cm-1": 287, "symmetry": "A (∥ b)", "relative_intensity": 2, "raman_active": true, "kinetic_energy": "O 45%, Na 33%"}, {"frequency_cm-1": 333, "symmetry": "A (∥ b)", "relative_intensity": 0, "raman_active": true, "kinetic_energy": "H 70%", "motion": "bends C₅H₁₁O₂N groups"}, {"frequency_cm-1": 337, "symmetry": "B (⊥ b)", "relative_intensity": 1, "raman_active": true, "kinetic_energy": "H 51%, C 21%, O 20%", "motion": "bends C₅H₁₁O₂N groups"}, {"frequency_cm-1": 349, "symmetry": "A (∥ b)", "relative_intensity": 0, "raman_active": true, "kinetic_energy": "H 44%, C 32%, O 20%", "motion": "bends C₅H₁₁O₂N groups"}, {"frequency_cm-1": 353, "symmetry": "B (⊥ b)", "relative_intensity": 0, "raman_active": true, "kinetic_energy": "H 74%, C 21%", "motion": "bends C₅H₁₁O₂N groups"}, {"frequency_cm-1": 362, "symmetry": "B (⊥ b)", "relative_intensity": 0, "raman_active": true, "kinetic_energy": "H 62%, C 31%", "motion": "bends C₅H₁₁O₂N groups"}, {"frequency_cm-1": 371, "symmetry": "A (∥ b)", "relative_intensity": 0, "raman_active": true, "kinetic_energy": "C 50%, H 39%", "motion": "bends C₅H₁₁O₂N groups"}, {"frequency_cm-1": 372, "symmetry": "B (⊥ b)", "relative_intensity": 1, "raman_active": true, "kinetic_energy": "O 36%, C 34%, H 29%", "motion": "bends C₅H₁₁O₂N groups"}, {"frequency_cm-1": 382, "symmetry": "A (∥ b)", "relative_intensity": 1, "raman_active": true, "kinetic_energy": "C 39%, H 34%, O 25%", "motion": "bends C₅H₁₁O₂N groups"}, {"frequency_cm-1": 383, "symmetry": "A (∥ b)", "relative_intensity": 0, "raman_active": true, "kinetic_energy": "H 79%", "motion": "bends C₅H₁₁O₂N groups"}, {"frequency_cm-1": 385, "symmetry": "B (⊥ b)", "relative_intensity": 2, "raman_active": true, "kinetic_energy": "H 52%, C 35%", "motion": "bends C₅H₁₁O₂N groups"}, {"frequency_cm-1": 437, "symmetry": "A (∥ b)", "relative_intensity": 0, "raman_active": true, "kinetic_energy": "C 50%, H 35%", "motion": "bends C₅H₁₁O₂N groups"}, {"frequency_cm-1": 439, "symmetry": "B (⊥ b)", "relative_intensity": 0, "raman_active": true, "kinetic_energy": "C 49%, H 36%", "motion": "bends C₅H₁₁O₂N groups"}, {"frequency_cm-1": 446, "symmetry": "B (⊥ b)", "relative_intensity": 0, "raman_active": true, "kinetic_energy": "C 45%, H 42%", "motion": "bends C₅H₁₁O₂N groups"}, {"frequency_cm-1": 447, "symmetry": "A (∥ b)", "relative_intensity": 0, "raman_active": true, "kinetic_energy": "C 45%, H 43%", "motion": "bends C₅H₁₁O₂N groups"}, {"frequency_cm-1": 547, "symmetry": "B (⊥ b)", "relative_intensity": 0, "raman_active": true, "kinetic_energy": "C 33%, H 27%, N 20%", "motion": "bends C₅H₁₁O₂N groups"}, {"frequency_cm-1": 549, "symmetry": "A (∥ b)", "relative_intensity": 0, "raman_active": true, "kinetic_energy": "C 33%, H 27%, N 20%", "motion": "bends C₅H₁₁O₂N groups"}, {"frequency_cm-1": 588, "symmetry": "B (⊥ b)", "relative_intensity": 0, "raman_active": true, "kinetic_energy": "C 54%, H 33%", "motion": "bends C₅H₁₁O₂N groups"}, {"frequency_cm-1": 592, "symmetry": "A (∥ b)", "relative_intensity": 0, "raman_active": true, "kinetic_energy": "C 55%, H 30%", "motion": "bends C₅H₁₁O₂N groups"}, {"frequency_cm-1": 648, "symmetry": "B (⊥ b)", "relative_intensity": 3, "raman_active": true, "kinetic_energy": "H 81%", "motion": "turns H₂O groups"}, {"frequency_cm-1": 718, "symmetry": "A (∥ b)", "relative_intensity": 0, "raman_active": true, "kinetic_energy": "O 46%, C 44%", "motion": "bends C₅H₁₁O₂N groups"}, {"frequency_cm-1": 719, "symmetry": "B (⊥ b)", "relative_intensity": 22, "raman_active": true, "kinetic_energy": "O 35%, H 34%, C 31%", "motion": "bends C₅H₁₁O₂N groups"}, {"frequency_cm-1": 751, "symmetry": "B (⊥ b)", "relative_intensity": 16, "raman_active": true, "kinetic_energy": "H 77%", "motion": "turns H₂O groups"}, {"frequency_cm-1": 787, "symmetry": "B (⊥ b)", "relative_intensity": 0, "raman_active": true, "kinetic_energy": "C 75%, H 18%", "motion": "stretches C–N symmetrically"}, {"frequency_cm-1": 788, "symmetry": "A (∥ b)", "relative_intensity": 0, "raman_active": true, "kinetic_energy": "C 75%, H 18%", "motion": "stretches C–N symmetrically"}, {"frequency_cm-1": 812, "symmetry": "A (∥ b)", "relative_intensity": 0, "raman_active": true, "kinetic_energy": "H 95%", "motion": "turns H₂O groups"}, {"frequency_cm-1": 904, "symmetry": "B (⊥ b)", "relative_intensity": 7, "raman_active": true, "kinetic_energy": "C 48%, H 18%, N 17%"}, {"frequency_cm-1": 906, "symmetry": "A (∥ b)", "relative_intensity": 5, "raman_active": true, "kinetic_energy": "C 47%, H 19%, O 17%"}, {"frequency_cm-1": 934, "symmetry": "B (⊥ b)", "relative_intensity": 5, "raman_active": true, "kinetic_energy": "C 51%, H 27%, N 20%"}, {"frequency_cm-1": 936, "symmetry": "A (∥ b)", "relative_intensity": 2, "raman_active": true, "kinetic_energy": "C 50%, H 27%, N 20%"}, {"frequency_cm-1": 960, "symmetry": "B (⊥ b)", "relative_intensity": 1, "raman_active": true, "kinetic_energy": "C 39%, H 29%, O 17%"}, {"frequency_cm-1": 961, "symmetry": "A (∥ b)", "relative_intensity": 0, "raman_active": true, "kinetic_energy": "C 38%, H 30%, N 16%"}, {"frequency_cm-1": 982, "symmetry": "B (⊥ b)", "relative_intensity": 1, "raman_active": true, "kinetic_energy": "C 45%, H 26%, N 20%", "motion": "stretches C–N antisymmetrically"}, {"frequency_cm-1": 984, "symmetry": "A (∥ b)", "relative_intensity": 2, "raman_active": true, "kinetic_energy": "C 46%, H 26%, N 21%", "motion": "stretches C–N antisymmetrically"}, {"frequency_cm-1": 1008, "symmetry": "B (⊥ b)", "relative_intensity": 0, "raman_active": true, "kinetic_energy": "H 48%, C 42%", "motion": "bends C₅H₁₁O₂N groups"}, {"frequency_cm-1": 1010, "symmetry": "A (∥ b)", "relative_intensity": 0, "raman_active": true, "kinetic_energy": "H 48%, C 42%", "motion": "bends C₅H₁₁O₂N groups"}, {"frequency_cm-1": 1068, "symmetry": "A (∥ b)", "relative_intensity": 0, "raman_active": true, "kinetic_energy": "H 82%, C 17%", "motion": "bends C₅H₁₁O₂N groups"}, {"frequency_cm-1": 1070, "symmetry": "B (⊥ b)", "relative_intensity": 0, "raman_active": true, "kinetic_energy": "H 82%, C 17%", "motion": "bends C₅H₁₁O₂N groups"}, {"frequency_cm-1": 1135, "symmetry": "B (⊥ b)", "relative_intensity": 0, "raman_active": true, "kinetic_energy": "H 73%, C 23%", "motion": "bends C₅H₁₁O₂N groups"}, {"frequency_cm-1": 1137, "symmetry": "A (∥ b)", "relative_intensity": 0, "raman_active": true, "kinetic_energy": "H 74%, C 23%", "motion": "bends C₅H₁₁O₂N groups"}, {"frequency_cm-1": 1144, "symmetry": "A (∥ b)", "relative_intensity": 0, "raman_active": true, "kinetic_energy": "H 74%, C 22%", "motion": "bends C₅H₁₁O₂N groups"}, {"frequency_cm-1": 1159, "symmetry": "B (⊥ b)", "relative_intensity": 0, "raman_active": true, "kinetic_energy": "H 74%, C 21%", "motion": "bends C₅H₁₁O₂N groups"}, {"frequency_cm-1": 1226, "symmetry": "B (⊥ b)", "relative_intensity": 0, "raman_active": true, "kinetic_energy": "H 68%, C 21%", "motion": "bends C₅H₁₁O₂N groups"}, {"frequency_cm-1": 1228, "symmetry": "A (∥ b)", "relative_intensity": 0, "raman_active": true, "kinetic_energy": "H 68%, C 20%", "motion": "bends C₅H₁₁O₂N groups"}, {"frequency_cm-1": 1257, "symmetry": "A (∥ b)", "relative_intensity": 1, "raman_active": true, "kinetic_energy": "H 54%, N 24%, C 22%", "motion": "bends C₅H₁₁O₂N groups"}, {"frequency_cm-1": 1258, "symmetry": "B (⊥ b)", "relative_intensity": 0, "raman_active": true, "kinetic_energy": "H 54%, N 23%, C 22%", "motion": "bends C₅H₁₁O₂N groups"}, {"frequency_cm-1": 1292, "symmetry": "B (⊥ b)", "relative_intensity": 0, "raman_active": true, "kinetic_energy": "H 48%, N 30%, C 22%", "motion": "bends C₅H₁₁O₂N groups"}, {"frequency_cm-1": 1298, "symmetry": "A (∥ b)", "relative_intensity": 0, "raman_active": true, "kinetic_energy": "H 49%, N 28%, C 22%", "motion": "bends C₅H₁₁O₂N groups"}, {"frequency_cm-1": 1347, "symmetry": "B (⊥ b)", "relative_intensity": 3, "raman_active": true, "kinetic_energy": "H 62%, C 20%", "motion": "bends C₅H₁₁O₂N groups"}, {"frequency_cm-1": 1349, "symmetry": "A (∥ b)", "relative_intensity": 4, "raman_active": true, "kinetic_energy": "H 64%, C 19%", "motion": "bends C₅H₁₁O₂N groups"}, {"frequency_cm-1": 1353, "symmetry": "B (⊥ b)", "relative_intensity": 2, "raman_active": true, "kinetic_energy": "H 67%", "motion": "bends C₅H₁₁O₂N groups"}, {"frequency_cm-1": 1355, "symmetry": "A (∥ b)", "relative_intensity": 0, "raman_active": true, "kinetic_energy": "H 67%", "motion": "bends C₅H₁₁O₂N groups"}, {"frequency_cm-1": 1401, "symmetry": "B (⊥ b)", "relative_intensity": 30, "raman_active": true, "kinetic_energy": "H 44%, C 36%, O 20%"}, {"frequency_cm-1": 1403, "symmetry": "A (∥ b)", "relative_intensity": 0, "raman_active": true, "kinetic_energy": "H 68%, C 20%", "motion": "bends C₅H₁₁O₂N groups"}, {"frequency_cm-1": 1406, "symmetry": "B (⊥ b)", "relative_intensity": 4, "raman_active": true, "kinetic_energy": "H 79%", "motion": "bends C₅H₁₁O₂N groups"}, {"frequency_cm-1": 1409, "symmetry": "A (∥ b)", "relative_intensity": 0, "raman_active": true, "kinetic_energy": "H 72%, C 19%", "motion": "bends C₅H₁₁O₂N groups"}, {"frequency_cm-1": 1413, "symmetry": "B (⊥ b)", "relative_intensity": 3, "raman_active": true, "kinetic_energy": "H 83%", "motion": "bends C₅H₁₁O₂N groups"}, {"frequency_cm-1": 1415, "symmetry": "A (∥ b)", "relative_intensity": 1, "raman_active": true, "kinetic_energy": "H 68%, C 22%", "motion": "bends C₅H₁₁O₂N groups"}, {"frequency_cm-1": 1434, "symmetry": "B (⊥ b)", "relative_intensity": 3, "raman_active": true, "kinetic_energy": "H 75%, C 16%", "motion": "bends C₅H₁₁O₂N groups"}, {"frequency_cm-1": 1435, "symmetry": "A (∥ b)", "relative_intensity": 3, "raman_active": true, "kinetic_energy": "H 70%, C 19%", "motion": "bends C₅H₁₁O₂N groups"}, {"frequency_cm-1": 1455, "symmetry": "B (⊥ b)", "relative_intensity": 1, "raman_active": true, "kinetic_energy": "H 87%", "motion": "bends C₅H₁₁O₂N groups"}, {"frequency_cm-1": 1458, "symmetry": "A (∥ b)", "relative_intensity": 1, "raman_active": true, "kinetic_energy": "H 91%", "motion": "bends C₅H₁₁O₂N groups"}, {"frequency_cm-1": 1460, "symmetry": "A (∥ b)", "relative_intensity": 0, "raman_active": true, "kinetic_energy": "H 92%", "motion": "bends C₅H₁₁O₂N groups"}, {"frequency_cm-1": 1468, "symmetry": "B (⊥ b)", "relative_intensity": 1, "raman_active": true, "kinetic_energy": "H 94%", "motion": "bends C₅H₁₁O₂N groups"}, {"frequency_cm-1": 1475, "symmetry": "A (∥ b)", "relative_intensity": 0, "raman_active": true, "kinetic_energy": "H 94%", "motion": "bends C₅H₁₁O₂N groups"}, {"frequency_cm-1": 1481, "symmetry": "B (⊥ b)", "relative_intensity": 0, "raman_active": true, "kinetic_energy": "H 96%", "motion": "bends C₅H₁₁O₂N groups"}, {"frequency_cm-1": 1488, "symmetry": "A (∥ b)", "relative_intensity": 0, "raman_active": true, "kinetic_energy": "H 96%", "motion": "bends C₅H₁₁O₂N groups"}, {"frequency_cm-1": 1490, "symmetry": "B (⊥ b)", "relative_intensity": 0, "raman_active": true, "kinetic_energy": "H 96%", "motion": "bends C₅H₁₁O₂N groups"}, {"frequency_cm-1": 1496, "symmetry": "B (⊥ b)", "relative_intensity": 1, "raman_active": true, "kinetic_energy": "H 94%", "motion": "bends C₅H₁₁O₂N groups"}, {"frequency_cm-1": 1499, "symmetry": "A (∥ b)", "relative_intensity": 0, "raman_active": true, "kinetic_energy": "H 93%", "motion": "bends C₅H₁₁O₂N groups"}, {"frequency_cm-1": 1505, "symmetry": "B (⊥ b)", "relative_intensity": 5, "raman_active": true, "kinetic_energy": "H 94%", "motion": "bends C₅H₁₁O₂N groups"}, {"frequency_cm-1": 1506, "symmetry": "A (∥ b)", "relative_intensity": 2, "raman_active": true, "kinetic_energy": "H 94%", "motion": "bends C₅H₁₁O₂N groups"}, {"frequency_cm-1": 1514, "symmetry": "B (⊥ b)", "relative_intensity": 3, "raman_active": true, "kinetic_energy": "H 95%", "motion": "bends C₅H₁₁O₂N groups"}, {"frequency_cm-1": 1528, "symmetry": "A (∥ b)", "relative_intensity": 0, "raman_active": true, "kinetic_energy": "H 95%", "motion": "bends C₅H₁₁O₂N groups"}, {"frequency_cm-1": 1589, "symmetry": "A (∥ b)", "relative_intensity": 7, "raman_active": true, "kinetic_energy": "H 72%, C 17%", "motion": "bends H₂O groups"}, {"frequency_cm-1": 1653, "symmetry": "B (⊥ b)", "relative_intensity": 38, "raman_active": true, "kinetic_energy": "C 69%, O 27%", "motion": "stretches C–O antisymmetrically"}, {"frequency_cm-1": 1670, "symmetry": "A (∥ b)", "relative_intensity": 46, "raman_active": true, "kinetic_energy": "C 50%, H 28%, O 22%", "motion": "stretches C–O antisymmetrically"}, {"frequency_cm-1": 3028, "symmetry": "A (∥ b)", "relative_intensity": 2, "raman_active": true, "kinetic_energy": "H 97%", "motion": "stretches C–H symmetrically"}, {"frequency_cm-1": 3030, "symmetry": "B (⊥ b)", "relative_intensity": 4, "raman_active": true, "kinetic_energy": "H 97%", "motion": "stretches C–H symmetrically"}, {"frequency_cm-1": 3035, "symmetry": "B (⊥ b)", "relative_intensity": 2, "raman_active": true, "kinetic_energy": "H 96%", "motion": "stretches C–H symmetrically"}, {"frequency_cm-1": 3035, "symmetry": "A (∥ b)", "relative_intensity": 0, "raman_active": true, "kinetic_energy": "H 95%", "motion": "stretches C–H symmetrically"}, {"frequency_cm-1": 3039, "symmetry": "B (⊥ b)", "relative_intensity": 0, "raman_active": true, "kinetic_energy": "H 96%", "motion": "stretches C–H symmetrically"}, {"frequency_cm-1": 3041, "symmetry": "A (∥ b)", "relative_intensity": 0, "raman_active": true, "kinetic_energy": "H 97%", "motion": "stretches C–H symmetrically"}, {"frequency_cm-1": 3058, "symmetry": "B (⊥ b)", "relative_intensity": 2, "raman_active": true, "kinetic_energy": "H 97%", "motion": "stretches C–H symmetrically"}, {"frequency_cm-1": 3058, "symmetry": "A (∥ b)", "relative_intensity": 0, "raman_active": true, "kinetic_energy": "H 97%", "motion": "stretches C–H symmetrically"}, {"frequency_cm-1": 3111, "symmetry": "B (⊥ b)", "relative_intensity": 2, "raman_active": true, "kinetic_energy": "H 91%", "motion": "stretches C–H antisymmetrically"}, {"frequency_cm-1": 3111, "symmetry": "A (∥ b)", "relative_intensity": 0, "raman_active": true, "kinetic_energy": "H 91%", "motion": "stretches C–H antisymmetrically"}, {"frequency_cm-1": 3128, "symmetry": "A (∥ b)", "relative_intensity": 0, "raman_active": true, "kinetic_energy": "H 90%", "motion": "stretches C–H antisymmetrically"}, {"frequency_cm-1": 3129, "symmetry": "B (⊥ b)", "relative_intensity": 0, "raman_active": true, "kinetic_energy": "H 90%", "motion": "stretches C–H antisymmetrically"}, {"frequency_cm-1": 3131, "symmetry": "B (⊥ b)", "relative_intensity": 0, "raman_active": true, "kinetic_energy": "H 90%", "motion": "stretches C–H antisymmetrically"}, {"frequency_cm-1": 3133, "symmetry": "A (∥ b)", "relative_intensity": 6, "raman_active": true, "kinetic_energy": "H 90%", "motion": "stretches C–H antisymmetrically"}, {"frequency_cm-1": 3148, "symmetry": "B (⊥ b)", "relative_intensity": 0, "raman_active": true, "kinetic_energy": "H 90%", "motion": "stretches C–H antisymmetrically"}, {"frequency_cm-1": 3148, "symmetry": "A (∥ b)", "relative_intensity": 0, "raman_active": true, "kinetic_energy": "H 90%", "motion": "stretches C–H antisymmetrically"}, {"frequency_cm-1": 3151, "symmetry": "B (⊥ b)", "relative_intensity": 3, "raman_active": true, "kinetic_energy": "H 90%", "motion": "stretches C–H antisymmetrically"}, {"frequency_cm-1": 3151, "symmetry": "A (∥ b)", "relative_intensity": 0, "raman_active": true, "kinetic_energy": "H 90%", "motion": "stretches C–H antisymmetrically"}, {"frequency_cm-1": 3178, "symmetry": "B (⊥ b)", "relative_intensity": 1, "raman_active": true, "kinetic_energy": "H 91%", "motion": "stretches C–H antisymmetrically"}, {"frequency_cm-1": 3178, "symmetry": "A (∥ b)", "relative_intensity": 0, "raman_active": true, "kinetic_energy": "H 91%", "motion": "stretches C–H antisymmetrically"}, {"frequency_cm-1": 3199, "symmetry": "B (⊥ b)", "relative_intensity": 0, "raman_active": true, "kinetic_energy": "H 91%", "motion": "stretches C–H antisymmetrically"}, {"frequency_cm-1": 3199, "symmetry": "A (∥ b)", "relative_intensity": 1, "raman_active": true, "kinetic_energy": "H 91%", "motion": "stretches C–H antisymmetrically"}, {"frequency_cm-1": 3401, "symmetry": "A (∥ b)", "relative_intensity": 30, "raman_active": true, "kinetic_energy": "H 96%", "motion": "stretches O–H symmetrically"}, {"frequency_cm-1": 3459, "symmetry": "B (⊥ b)", "relative_intensity": 100, "raman_active": true, "kinetic_energy": "H 92%", "motion": "stretches O–H antisymmetrically"}]}, "ground_state": {"method": "r²SCAN+rVV10", "program": "dft", "energy_above_hull_meV_per_atom": 121, "magnetic_order": "none"}, "notes_on_the_results": {"notes": ["The Born charges, as means over directions and each element's atoms, are 1.19 for Na, 0.44 for C, −1.30 for O, −0.51 for N, 0.13 for H and −1.25 for Br. A line's dipole needn't follow from the mean Born charges, since their principal values run from −0.27 to 2.64 for C, from −2.27 to −0.70 for O and from −0.10 to 1.15 for H.", "The lowest vibration at Γ, at 44 cm⁻¹, is too near zero to tell whether the crystal would distort.", "The remaining notes are on the crystal's structure and ground state.", "Its volume ends 6% smaller than in the measured structure from which it began. The calculation leaves out thermal and zero-point expansion."]}, "run_times": {"this_property": ["r²SCAN+rVV10 finite-difference Γ-point phonons with their ground state (43 atoms, 30 k-points): 9.1 min on 16 vCPUs (AMD EPYC).", "r²SCAN DFPT permittivity and Born charges with their ground state (43 atoms, 30 k-points, further k-points of its own for the field's response): 17 s on 16 vCPUs (AMD EPYC).", "Together these used 2.5 vCPU-hours."]}}